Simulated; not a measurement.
{"material": "amorphous Ge₂₈Te₃₇Se₃₅", "family": "selector and phase-change alloys", "design": {"base": "Se", "second": "Te", "second_percent": 37, "third": "Ge", "third_percent": 28, "fourth": null, "fourth_percent": 0}, "nominal_atomic_percent": {"Ge": 28.0, "Se": 35.0, "Te": 37.0}, "method": "One cell of this glass, which learned potentials quenched from the melt and DFT then relaxed. One cell's values scatter about the glass's. The melts were cooled under a load, which was chosen to bring six trial glasses near their measured densities. So fast a quench leaves more disorder than a real glass has, and the composition may really crystallise or unmix. VASP then calculated the cells in r²SCAN+rVV10 at one k-point, without spin. A cell counts as relaxed if no force is over 0.15 eV/Å. A learned potential proposes how the ions follow a strain or a field, and directions in which it slides are pinned. That can leave one cell's modulus a fifth too high. The moduli are Voigt's averages, an upper bound. Neighbours are counted within 0.4 Å of the sum of their covalent radii but not across four-membered rings, and their means are over the atoms. The mean bond length averages each kind of bond's median. The formation energy is from the elements' crystals and molecules, whose runs had their own cutoff and k-meshes, with no correction. The electrons' responses are plain r²SCAN's. The spectrum is of independent electrons on a finer mesh, with the empty bands raised by HSE06's shift. Tauc's line is fitted where α is 100,000 to 400,000 per cm. The index is at 1550 nm, from that spectrum alone. The index leaves out the defects' absorption, below the Tauc gap or under 0.25 eV in r²SCAN. A nearly gapless cell's index can be a fifth from the others'.", "check_against_measurements": {"summary": "Against measurements on chalcogenide films and glasses, this method's mean error, and its root-mean-square error in a change, were: density 3% low and 4% (32 cases, and 1 with no value); Young's modulus 14% low and 20% (32 cases); index 7% high and 11% (18 cases); dielectric constant κ 4% high and 24% (8 cases, and 2 with no value); Tauc gap 22% low and 29% (27 cases). Over amorphous materials of all sorts, they were 1% high and 2% for 50 bond lengths, and 1% high and 13% for 53 coordination numbers. Between like materials the Tauc gap did no better than predicting no change. There were too few cases to judge dielectric constant κ. No formation energy or thermal conductivity was compared.", "properties": {"density": {"bar": "met", "least_change_taken_as_resolved": "10%"}, "Young's modulus": {"bar": "missed, with an error in a change of 20%, against a bar of 13% and 44% for predicting no change", "least_change_taken_as_resolved": "22%"}, "refractive index": {"bar": "missed, with an error in a change of 11%, against a bar of 3.5% and 22% for predicting no change", "least_change_taken_as_resolved": "13%"}, "mean bond length": {"bar": "missed, with an error in a change of 2.7% among films, against a bar of 2% and 22% for predicting no change", "least_change_taken_as_resolved": "4%"}, "mean coordination number": {"bar": "missed, with an error in a change of 13% (15% among films), against a bar of 10% and 69% for predicting no change", "least_change_taken_as_resolved": "17%"}}, "failed": {"Tauc gap, between like materials": "an error in a change of 29%, against a bar of 9% and 24% for predicting no change"}}, "atoms_in_the_cell": {"Ge": 28, "Se": 35, "Te": 37}, "density_g_per_cm3": 4.756, "youngs_modulus_gpa": 13.041, "mean_coordination": 2.58, "mean_bond_length_angstrom": 2.529, "formation_energy_ev_per_atom": -0.06, "refractive_index": 3.34, "tauc_gap_ev": 0.873, "bulk_modulus_gpa": 11.028, "shear_modulus_gpa": 5.004, "hse06_gap_between_levels_at_gamma_ev": 0.414, "failures": ["It gave no response to a field. Its gap in r²SCAN is under 0.25 eV, which is too narrow for a finite field."], "structure_from_the_learned_potential": {"cubic_cell_side_angstrom": 14.844, "positions_angstrom": {"Ge": [[8.467, 9.049, 4.172], [7.265, 6.419, 2.1], [9.913, 7.061, 9.078], [14.555, 4.523, 2.234], [2.006, 6.282, 4.981], [7.405, 11.424, 12.63], [1.796, 8.387, 13.287], [14.55, 10.683, 0.593], [4.772, 1.052, 12.749], [12.328, 8.668, 8.048], [10.562, 1.599, 13.044], [1.25, 0.498, 6.341], [14.489, 9.727, 10.986], [10.314, 13.41, 13.944], [7.387, 0.705, 5.987], [14.673, 4.543, 13.876], [2.775, 9.642, 6.863], [8.139, 0.054, 2.836], [1.866, 0.608, 8.756], [14.537, 3.738, 5.777], [10.889, 10.603, 5.194], [3.217, 12.692, 7.258], [6.246, 9.523, 0.711], [14.33, 13.612, 1.686], [10.423, 13.707, 2.665], [5.205, 7.908, 4.501], [9.156, 3.902, 10.489], [1.347, 2.841, 11.507]], "Se": [[13.672, 8.144, 12.641], [10.511, 1.956, 10.697], [11.449, 6.603, 7.302], [13.047, 3.796, 3.915], [14.509, 8.394, 8.994], [4.468, 2.624, 14.667], [9.729, 11.768, 12.34], [1.794, 10.32, 11.736], [10.941, 3.752, 14.034], [10.437, 5.843, 11.049], [4.007, 14.345, 8.802], [10.437, 11.977, 0.99], [2.162, 2.927, 9.253], [8.946, 9.851, 6.362], [4.915, 6.735, 2.335], [0.266, 2.827, 0.632], [4.742, 10.981, 6.627], [8.875, 1.766, 4.484], [3.319, 7.747, 8.136], [1.555, 9.283, 0.735], [10.627, 9.286, 9.608], [7.929, 6.727, 4.413], [10.998, 12.95, 4.906], [8.762, 0.398, 14.049], [0.17, 5.97, 6.435], [2.707, 13.806, 5.248], [1.385, 11.269, 7.892], [1.934, 5.117, 2.906], [10.57, 9.418, 3.153], [6.627, 11.828, 14.802], [14.09, 11.5, 2.786], [13.412, 2.763, 7.638], [0.12, 12.777, 14.376], [1.708, 2.574, 5.281], [12.932, 10.137, 6.286]], "Te": [[2.152, 6.423, 10.378], [7.29, 3.892, 12.296], [13.678, 3.556, 11.684], [5.997, 12.974, 11.135], [8.491, 8.045, 0.499], [12.433, 14.666, 13.055], [2.256, 8.834, 4.404], [7.452, 3.953, 1.275], [4.534, 8.02, 13.782], [12.395, 0.466, 2.042], [2.344, 4.873, 12.908], [5.298, 3.76, 4.366], [7.466, 6.479, 8.369], [5.147, 1.975, 6.447], [1.53, 0.198, 2.403], [5.683, 9.098, 9.776], [11.97, 1.09, 6.394], [6.958, 13.364, 4.723], [7.639, 8.962, 11.754], [13.533, 6.269, 0.592], [10.126, 3.535, 1.59], [3.487, 13.655, 1.03], [5.293, 0.842, 1.489], [12.77, 11.672, 11.095], [5.158, 2.94, 10.819], [6.398, 10.334, 3.273], [9.58, 13.106, 8.631], [2.039, 0.664, 12.678], [4.258, 5.576, 6.184], [13.96, 14.141, 5.584], [0.277, 14.292, 10.432], [4.793, 6.814, 11.253], [8.385, 0.722, 8.414], [13.181, 12.999, 8.732], [7.047, 11.967, 8.814], [8.612, 3.96, 7.936], [12.412, 9.718, 14.213]]}}, "structure_relaxed_by_dft": {"cubic_cell_side_angstrom": 14.923, "positions_angstrom": {"Ge": [[8.444, 9.043, 4.179], [7.258, 6.378, 2.137], [9.926, 7.149, 9.103], [14.701, 4.543, 2.27], [2.113, 6.194, 5.045], [7.547, 11.612, 12.77], [1.714, 8.517, 13.473], [14.493, 10.825, 0.632], [4.906, 1.268, 12.748], [12.366, 8.739, 8.099], [10.575, 1.734, 13.054], [1.232, 0.489, 6.351], [14.535, 9.775, 11.056], [10.452, 13.614, 14.045], [7.39, 0.59, 6.013], [14.835, 4.494, 13.962], [2.898, 9.611, 6.962], [8.078, 0.067, 2.848], [1.911, 0.583, 8.737], [14.63, 3.743, 5.795], [10.839, 10.683, 5.221], [3.245, 12.695, 7.262], [6.425, 9.576, 0.66], [14.319, 13.742, 1.762], [10.42, 13.887, 2.712], [5.238, 7.845, 4.637], [9.147, 3.944, 10.502], [1.411, 2.779, 11.54]], "Se": [[13.797, 8.171, 12.76], [10.543, 2.021, 10.695], [11.47, 6.684, 7.331], [13.124, 4.001, 3.948], [14.554, 8.427, 9.06], [4.447, 2.643, 14.771], [9.864, 11.937, 12.441], [1.742, 10.388, 11.858], [10.843, 3.939, 13.97], [10.444, 5.884, 11.042], [4.043, 14.364, 8.789], [10.607, 12.174, 1.007], [2.217, 2.907, 9.264], [8.885, 9.879, 6.362], [4.927, 6.738, 2.411], [0.36, 2.822, 0.694], [4.831, 11.0, 6.642], [8.826, 1.763, 4.538], [3.459, 7.664, 8.139], [1.452, 9.453, 0.801], [10.691, 9.36, 9.692], [8.031, 6.695, 4.412], [11.033, 13.023, 4.928], [8.827, 0.468, 14.076], [0.288, 5.936, 6.521], [2.574, 13.745, 5.248], [1.486, 11.211, 7.989], [2.009, 5.102, 2.929], [10.523, 9.512, 3.159], [6.825, 11.874, 0.076], [14.047, 11.605, 2.835], [13.506, 2.749, 7.64], [14.802, 12.92, 14.479], [1.662, 2.523, 5.164], [12.894, 10.235, 6.329]], "Te": [[2.289, 6.522, 10.436], [7.32, 3.873, 12.362], [13.806, 3.473, 11.79], [6.091, 13.168, 11.328], [8.556, 8.007, 0.529], [12.518, 0.045, 13.171], [2.394, 8.763, 4.491], [7.513, 3.92, 1.306], [4.488, 8.293, 13.976], [12.453, 0.569, 2.201], [2.397, 4.867, 12.91], [5.351, 3.617, 4.333], [7.482, 6.552, 8.387], [5.072, 1.76, 6.353], [1.557, 0.091, 2.408], [5.81, 9.3, 9.847], [12.03, 1.188, 6.296], [7.074, 13.302, 4.751], [7.675, 9.115, 11.894], [13.7, 6.248, 0.579], [10.222, 3.672, 1.501], [3.414, 13.556, 0.935], [5.308, 0.629, 1.229], [12.83, 11.711, 11.114], [5.126, 3.206, 10.8], [6.288, 10.262, 3.247], [9.61, 13.171, 8.686], [2.156, 0.622, 12.688], [4.393, 5.441, 6.174], [13.992, 14.173, 5.713], [0.304, 14.326, 10.395], [4.881, 7.0, 11.416], [8.303, 0.636, 8.468], [13.371, 12.933, 8.671], [7.043, 12.028, 9.004], [8.525, 4.004, 7.966], [12.459, 9.736, 14.289]]}}, "run_times": ["melt and quench on a learned NEP in LAMMPS, and an anneal on PET-MAD-S 1.6, 6 runs (100 atoms): 831 to 1,000 s each on 4 vCPUs (AMD EPYC).", "r²SCAN+rVV10 relaxation in VASP, 6 runs (100 atoms): 878 to 1,799 s each on 16 vCPUs (AMD EPYC, Intel Xeon).", "r²SCAN response to a field in VASP, 2 runs (100 atoms): 3,145 to 5,587 s each on 16 vCPUs (AMD EPYC).", "r²SCAN+rVV10 force constants in VASP, 2 runs (100 atoms): 783 to 799 s each on 16 vCPUs (AMD EPYC, Intel Xeon).", "r²SCAN+rVV10 elastic constants in VASP, 6 runs (100 atoms): 1,223 to 1,953 s each on 16 vCPUs (AMD EPYC).", "HSE06 levels in VASP, 4 runs (100 atoms): 175 to 306 s each on 16 vCPUs (AMD EPYC).", "r²SCAN optical spectrum in VASP, 4 runs (100 atoms): 525 to 1,048 s each on 16 vCPUs (AMD EPYC).", "r²SCAN response to a field in VASP, with no result, 2 runs: 194 to 7,625 s each on 16 vCPUs (AMD EPYC)."]}